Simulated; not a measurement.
{"formula": "YPuO2Te", "space_group": "I4mm", "property": "magnetic ordering temperature, exchange couplings and magnons", "method": {"name": "r²SCAN linear response, with a classical Monte Carlo", "program": "The DFT code and UppASD 6.0.2", "known_error": "Our tests had too few crystals with such spins to give its error."}, "notes": ["These values belong to the calculated collinear order, which may well not be the real one, and another order would have others.", "The spins are turned slightly, with all the electrons free to relax, and the energy is mapped on E = −Σ J e·e over pairs of unit vectors, so a positive J favours parallel spins.", "The response is on a k-mesh of 196 points, with 112 empty bands and a smearing of 0.05 eV.", "The Curie–Weiss temperature is much rougher than an ordering temperature, and can have the wrong sign where couplings compete.", "With the same couplings, quantum spins S would have mean-field and Curie–Weiss temperatures (S + 1)/S times as large as these classical ones.", "The remaining notes are on the crystal's structure and ground state.", "A partly filled 5f shell has several states in r²SCAN, and a calculation can end in one that is up to 0.1 eV per atom above the lowest, with another gap and another ranking of the magnetic orders.", "r²SCAN puts the filled 5f levels of plutonium too high and the empty ones too low, so the real gap may be much wider than r²SCAN's, as it was by 1.5 to 2 eV in our tests of three dioxides.", "r²SCAN can choose the wrong magnetic order, or give one to a crystal that really has none."], "caution": "Some of these results are doubtful; see the notes after them.", "values": {"curie_temperature_K": null}, "structure": {"cell": {"a": 3.964, "c": 12.64}, "sites": [["Y", "2a", 0, 0, 0], ["Pu", "2a", 0, 0, 0.3191], ["O", "4b", 0, 0.5, 0.4152], ["Te", "2a", 0, 0, 0.6598]], "relaxed_in": "r²SCAN", "starting_structure": "a calculated one from the Alexandria database"}, "ground_state": {"method": "r²SCAN", "program": "dft", "energy_above_hull_meV_per_atom": 4, "magnetic_order": "ferromagnetic", "kind_of_order_is_decided_in_this_method": false}, "notes_on_the_results": {"notes": ["Because of the f moments of Pu, none of the figures below is given as a value.", "In this calculation it is an insulator, with a gap of 0.36 eV. That is judged on a k-mesh, between whose points so narrow a gap may close. Its spins are Pu 5.00 μB, with what they induce around them. Spin–orbit coupling is left out, and the functional describes the f moments of Pu badly, so what follows may be far from the truth.", "The chief couplings in meV, each with the first atom's number of such neighbours: Pu–Pu +4.03 (4 at 3.96 Å), +1.41 (4 at 5.61 Å), +0.09 (8 at 6.91 Å).", "All of one atom's couplings add up to: Pu +23.4 meV. The model fades them out between 7 and 14 Å, and each sum is of the faded ones, though the chief couplings are given whole.", "In the model this order is stable against every small turn, so no spiral, canting or other order lies lower.", "In a classical Monte Carlo (UppASD) it orders at 62 K, against 91 K in mean field. The Curie–Weiss temperature is +91 K for these classical spins.", "Magnons, by UppASD's linear spin-wave theory without anisotropy: their band is 14 meV wide, and the stiffness D of ħω = Dq² is 30 meV Å², the geometric mean of three principal values that run from 12 to 51. That is an exchange stiffness A of 0.61 pJ/m.", "In our tests this response put near neighbours' couplings up to about 4 meV too far in favour of the order that it started from. With couplings as weak as these, that can decide whether the order is stable, and raise its temperature and its magnons' energies and speeds.", "The remaining notes are on the crystal's structure and ground state.", "The ground state's moments on plutonium are the spins alone, without the orbital moments that spin–orbit coupling brings. The real moments on plutonium, and their order, may be quite different, or they may vanish.", "A distortion to a lower symmetry strains the crystal by up to 0.5% and shifts atoms by up to 0.06 Å, which is averaged out in the structure that is given."]}, "run_times": {"this_property": ["r²SCAN single point (10 atoms, 80 k-points, spin-polarised, light settings): 2.4 min on 4 vCPUs (Intel Xeon).", "r²SCAN single point with exchange couplings (10 atoms, 196 k-points, spin-polarised): 3.5 min on 16 vCPUs (AMD EPYC).", "UppASD, classical Heisenberg Monte Carlo temperature scan with the model's ground state and spin waves (2 spins and 118 couplings per cell, supercells of some thousands of spins): 19 s on 16 vCPUs (AMD EPYC).", "Together these used 71 vCPU-minutes."]}}